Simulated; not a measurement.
{"formula": "TlMgMnCl5", "space_group": "C2/c", "property": "relaxed structure and formation energy", "method": {"name": "r²SCAN+U+rVV10 (U = 1.7 eV on Mn)", "program": "our DFT code", "known_error": "On oxides and halides with a U in our tests, it missed measured formation enthalpies by 0.03 eV per atom and volumes by 2% on average. Its competing phases and elements may have used any of our builds. Put on one zero, their energies agreed within 0.13 meV per atom in nine of ten, but about one magnetic run in fifty ended in another state."}, "notes": ["A learned potential took the relaxation's first steps, and DFT finished it. No distortion of lower symmetry was looked for, except any that an order of spins or orbitals brings, so the crystal may be unstable against one.", "The values with spin–orbit coupling rest on a further run, with no atom moved and the spins started along c. All the others leave it out. In our tests on six compounds, our DFT code and VASP differed by 0.01 eV per atom on average in the coupling's effect on the formation energy.", "The hull is built from a list of measured and predicted phases of these elements, in the same method. Most of those were relaxed by a learned potential and then loosely by DFT, which in a few left the potential's cell as it was.", "The energies of the metals with a U, and of O₂, F₂ and Cl₂, each have a shift that is fitted to measured formation enthalpies.", "A label such as Cl1 counts that element's sites, in the structure's order.", "The formation energy is relative to hcp Tl, hcp Mg, Mn's fitted energy and Cl₂'s fitted energy.", "Our list of phases has no other structure of this formula, so none was compared.", "Its gap is called direct or indirect in the zone of the magnetic cell, which is twice as large as the crystal's primitive cell and folds its bands.", "In our tests on five chlorides and bromides, the gap in r²SCAN with a U was up to 1.5 eV too narrow.", "With spin–orbit coupling a gap in r²SCAN+U+rVV10 is usually too narrow, so it needn't be nearer the real one than the gap without.", "r²SCAN+U+rVV10 can choose the wrong magnetic order, or give one to a crystal that really has none."], "caution": "Some of these results are doubtful; see the notes after them.", "values": {"formation_energy_eV_per_atom": -1.672, "energy_above_hull_meV_per_atom": 62, "band_gap_eV": 4.57, "gap_is_direct": false, "least_direct_gap_eV": 4.6, "density_g_per_cm3": 3.66, "volume_Å3_per_atom": 26.14, "magnetic_order": "antiferromagnetic", "kind_of_order_is_decided_in_this_method": true, "net_moment_μB_per_formula_unit": 0.0, "formation_energy_with_spin_orbit_eV_per_atom": -1.648, "band_gap_with_spin_orbit_eV": 4.31, "dimensions_of_bonding": 3, "is_polar": false, "nearest_neighbours_Å": {"Mn–Cl": 2.36, "Mg–Cl": 2.42, "Tl–Cl": 3.11}, "neighbours": {"Tl": "7 Cl at 3.11 to 3.41 Å [2 more Cl at 3.80 Å]", "Mg": "6 Cl (2 at 2.42, 2 at 2.53 and 2 at 2.59 Å) [MgCl₆ octahedron, angles 85 to 95°]", "Mn": "4 Cl (2 at 2.36 and 2 at 2.38 Å) [MnCl₄ tetrahedron, angles 101 to 116°]", "Cl1": "2 Mg at 2.42 Å (141° apart) and 1 Tl at 3.11 Å", "Cl2": "1 Mn at 2.36 Å, 1 Mg at 2.53 Å and 2 Tl at 3.13 and 3.41 Å", "Cl3": "1 Mn at 2.38 Å, 1 Mg at 2.59 Å and 1 Tl at 3.32 Å"}, "shortest_distances_of_other_pairs_Å": {"Tl–Mn": 3.94}, "lowest_mixture_of_other_formulas": [{"formula": "TlMnCl3", "space_group": "Pnma", "share_of_atoms": 0.625, "formation_energy_eV_per_atom": -1.48, "structure_is_from": "the Materials Project"}, {"formula": "MgCl2", "space_group": "R-3m", "share_of_atoms": 0.375, "formation_energy_eV_per_atom": -2.155, "structure_is_from": "the Materials Project"}], "energy_above_that_mixture_meV_per_atom": 62}, "structure": {"cell": {"a": 8.479, "b": 11.526, "c": 9.114, "beta": 110.09}, "sites": [["Tl", "4e", 0, 0.3396, 0.25], ["Mg", "4a", 0, 0, 0], ["Mn", "4e", 0, 0.6816, 0.25], ["Cl", "4e", 0, 0.0702, 0.25], ["Cl", "8f", 0.1125, 0.1987, 0.5997], ["Cl", "8f", 0.1959, 0.4304, 0.9499]], "relaxed_in": "r²SCAN+U+rVV10 (U = 1.7 eV on Mn)", "before_relaxation": {"source": "a calculated one from the Alexandria database", "space_group": "C2/c", "cell": {"a": 8.77, "b": 11.776, "c": 9.369, "beta": 112.33}, "sites": [["Tl", "4e", 0, 0.3331, 0.25], ["Mg", "4a", 0, 0, 0], ["Mn", "4e", 0, 0.6854, 0.25], ["Cl", "4e", 0, 0.0646, 0.25], ["Cl", "8f", 0.1029, 0.1997, 0.5997], ["Cl", "8f", 0.1955, 0.434, 0.9316]]}}, "notes_on_the_results": {"notes": ["The lowest orders that were compared lie within 1 meV per magnetic atom of each other, so in this method the crystal would order only below about 10 K, if at all, unless other pairs of spins couple more strongly.", "Through its 7 Cl, Tl shares edges with 2 Tl, 4 Mg and 1 Mn, and corners with 4 Mn. Through its 6 Cl, Mg shares edges with 4 Tl, and corners with 2 Mg (Mg–Cl–Mg 141°) and 4 Mn. Through its 4 Cl, Mn shares an edge with 1 Tl, and corners with 4 Tl and 4 Mg.", "Occupations of the d shells' natural orbitals, out of 1 for each spin, with U = 1.7 eV on Mn: Mn, majority 1.00 × 3, 0.99 × 2 and minority 0.08, 0.07, 0.06, 0.04, 0.03.", "Its band edges weren't searched for again with spin–orbit coupling, so its gap with that may be too wide."]}, "run_times": {"relaxation_and_ground_state": ["The learned potential PET-OMat, first guess at the structure, which DFT may not use (16 atoms): 12 s on 4 vCPUs (AMD EPYC).", "Our DFT code, r²SCAN+U+rVV10 single point, 9 runs (spin-polarised): from 5 s (16 atoms, 24 k-points) to 45 s (32 atoms, 9 k-points, light settings) on 16 vCPUs, summing to 2.0 min.", "Our DFT code, r²SCAN+U+rVV10 single point, 6 runs (16 atoms, spin-polarised, light settings): from 11 s (16 k-points) to 35 s (24 k-points) on 4 vCPUs, summing to 1.9 min.", "Our DFT code, r²SCAN+U+rVV10 relaxation, 4 runs (spin-polarised): from 16 s (16 atoms, 100 k-points, 2 steps) to 42 s (32 atoms, 48 k-points, 2 steps) on 16 vCPUs, summing to 97 s.", "Our DFT code, r²SCAN+U+rVV10 single point with band energies, 3 runs (32 atoms, spin-polarised): from 27 s (8 k-points, bands at 15 k-points) to 4.0 min (48 k-points, bands at 56 k-points) on 16 vCPUs (Intel Xeon), summing to 5.6 min.", "Our DFT code, r²SCAN+U+rVV10+SOC single point with band energies (32 atoms, 8 k-points, bands at 15 k-points): 43 s on 16 vCPUs (AMD EPYC).", "Together these used 2.8 vCPU-hours."]}}